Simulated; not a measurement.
{"fragment": "AlHCl2", "formula": "AlHCl2", "face": "η₂-CuAl(001)", "about": "Part of a network of reactions for the thermal atomic layer deposition of CuAl on itself. The slab was cut from the crystal at rev-vdW-DF2's lattice (a = 12.064, b = 4.085, c = 6.914 Å), and is 11.3 Å thick, with its lowest 70% of atoms held and Al and Cu outermost. That cell is monoclinic, with β = 124.9°. In rev-vdW-DF2 it had the lowest surface energy of 43 endings of 6 low-index faces that aren't polar, each in its smallest cell, at chemical potentials midway between those of the film's equilibria with its two neighbouring solids. In rev-vdW-DF2's tests of this slab with Cl, CO and an adatom, a finer k-mesh than the energies' moved an energy of adsorption by up to 0.02 eV (1.6%), a wider cell (where the site was the same) by 0.01 eV (1.1%), and more held layers by 0.05 eV (3.6%), where the percentages are of those energies' mean size. The film is taken to be this form of the crystal, though it may grow in another, or be amorphous.", "method": "Plane-wave PAW DFT. rev-vdW-DF2 made the structures and vibrations, from starts that learned potentials proposed, and r²SCAN+rVV10, optB88-vdW and RPBE are single points on those structures. optB88-vdW is close kin to rev-vdW-DF2, so their agreement shows little, and RPBE has no dispersion, so it binds large fragments too weakly. A star marks what is adsorbed. Each fragment is alone in its cell on a clean face, where a film that grows is crowded and rough. Energies are electronic, with no zero-point energy unless they say so. The slab is Al60Cu55, with its lowest 80 atoms held, in a cell of 1.23 nm² by 27.5 Å, with a dipole correction. Its k-mesh is 2×2 shifted for structures and 3×3 shifted for energies, which are extrapolated from a Gaussian smearing of 0.2 eV. Each energy had a search for lower electronic states. rev-vdW-DF2's also tested for a magnet, and the other methods have spin only where it found one. Free molecules and solids were relaxed in rev-vdW-DF2 too, in cells and meshes of their own, and each method has one cutoff for them and the slab. Atoms count as bonded within 1.22 times the sum of their covalent radii plus 0.1 Å, and hollows of different stacking aren't told apart. Wavenumbers are with the slab held still, so by the reduced mass the stretch of a bond to one of its atoms is too low, by up to about half where that atom is much the lighter.", "search": "The learned potential PET-MAD relaxed 112 starts, which were made by docking it at random sites. It then tried 64 changes to the lowest. Another learned potential relaxed 144 more starts. DFT relaxed 5 of the proposed structures.", "known_errors": ["Against 9 binding energies of H, O and small molecules on Ru, Rh and Ir, derived from measurements, the mean absolute error was 0.33 eV (29% of the mean size) in rev-vdW-DF2, 0.49 (43%) in r²SCAN+rVV10, 0.33 (29%) in optB88-vdW and 0.29 (25%) in RPBE. In rev-vdW-DF2, all of them were too strong. RPBE's error is mostly that of NH₃ and two alkanes, which it binds too weakly or not at all. In rev-vdW-DF2, 7 differences between them of over 0.2 eV (0.61 on average) were 25% off, and 100% had the right sign. So rev-vdW-DF2 missed our pass mark (0.2 eV and 25%, with differences under 50% off and 85% right in sign). Trends between faces are barely tested. No measured case had a halogen, a precursor or a large ligand, or was on Mo or a compound.", "In all 26 whole reactions that were checked against tabulated enthalpies (of metal halides, carbonyls and RuO₄), all four methods put the way from the gaseous precursor to the film too far uphill, by a mean 1.6 to 1.9 eV a molecule (47% to 57% of the mean size). Their spread doesn't show this error, and how it's shared among the steps is unknown.", "A random 75 early fragments were searched again, about three times as hard and from another seed. In rev-vdW-DF2 that found a state over 0.1 eV lower (3% of a mean formation energy) in 6 of them, by at most 0.8 eV. The larger ones among them had had about 50 to 65 starts on PET-MAD, where later ones have 112."], "first_starts_that_became_something_else_on_PET-MAD": {"AlHCl* + Cl*": 5, "AlCl2* + H*": 3}, "adsorption_energy_eV": {"reaction": "AlHCl2(g) → AlHCl2*", "rev-vdW-DF2": -2.09, "r²SCAN+rVV10": -2.23, "optB88-vdW": -2.16, "RPBE": -1.3, "range": "0.93 eV, 48% of their mean size (0.14 eV without RPBE)", "signs": "agree"}, "formation_energy_eV": {"reaction": "Al(solid) + 2 HCl(g) → AlHCl2* + 0.5 H2(g)", "rev-vdW-DF2": -3.76, "r²SCAN+rVV10": -3.91, "optB88-vdW": -4.07, "RPBE": -2.93, "range": "1.14 eV, 31% of their mean size (0.31 eV without RPBE)", "signs": "agree"}, "desorption": {"about": "Whole, by detailed balance with an ideal gas, assuming that every collision sticks with no barrier, on 15 sites a nm². It may react sooner. The adsorbate's atoms vibrate harmonically on a rigid slab, with imaginary modes and those under 50 cm⁻¹ raised to that, which understates the entropy of what is loosely bound.", "°C": [200, 300, 400], "rev-vdW-DF2_zero_point_change_on_adsorbing_eV": 0.02, "free_energy_of_adsorption_at_10_Pa_eV": {"rev-vdW-DF2": [-0.79, -0.53, -0.28], "r²SCAN+rVV10": [-0.93, -0.67, -0.42], "optB88-vdW": [-0.86, -0.6, -0.35], "RPBE": [-0.01, 0.25, 0.51]}, "log10_rate_constant_per_s": {"rev-vdW-DF2": [-4.5, -0.8, 1.7], "r²SCAN+rVV10": [-6.0, -2.1, 0.7], "optB88-vdW": [-5.2, -1.4, 1.2], "RPBE": [3.8, 6.1, 7.6], "range": [9.8, 8.2, 6.9], "range_without_RPBE": [1.5, 1.3, 1.0]}}, "in_rev-vdW-DF2": {"bonded": "Al to 2 Al and 1 Cu; Cl to 1 Al (×2)", "bonds_to_the_slab_Å": {"Al1–Cu(s)": [2.37], "Al1–Al(s)": [3.09, 3.09], "Cl2–Al(s)": [2.38], "Cl3–Al(s)": [2.38]}, "own_bonds_Å": {"Al1–Cl2": 2.33, "Al1–Cl3": 2.33, "Al1–H4": 1.58}, "bader_charge_e": -0.42, "bader_charges_e": {"Al1": 2.03, "Cl2": -0.88, "Cl3": -0.88, "H4": -0.69}, "work_function_eV": {"clean": 4.09, "with_it": 4.5}, "d_band_centre_of_the_bonded_atoms_when_clean_eV": -3.45, "largest_move_of_a_slab_atom_Å": 0.32, "wavenumbers_cm-1": "64 69 84 131 171 177 254 302 312 521 536 1875", "poses_and_their_eV_above_it_on_the_structures_mesh": [["Al to 2 Al and 1 Cu; Cl to 1 Al (×2)", 0.0], ["Al to 2 Al and 1 Cu; Cl to 1 Al; H to 1 Al", 0.04], ["Al to 1 Al and 1 Cu; Cl to 1 Al; H to 1 Al", 0.07], ["Al to 2 Al and 1 Cu; Cl to 1 Al; H to 1 Al", 0.09], ["Al to 3 Al and 2 Cu; Cl to 1 Al (×2); H to 1 Al", 0.15]], "structure_Å": "Al1 0.00 0.00 2.25; Cl2 0.78 -2.20 2.39; Cl3 -2.30 -0.38 2.39; H4 0.42 0.71 3.61; Al(s) -2.20 0.25 0.09; Al(s) 1.28 -1.80 0.09; Cu(s) 0.30 0.51 -0.04"}, "run_times": ["a search for a fragment's poses with the learned potential PET-MAD (119 atoms): 497 s on 16 vCPUs (AMD EPYC).", "relaxations with a learned potential, and not DFT (119 atoms): 24 s on one shared H100.", "rev-vdW-DF2 relaxation of a slab, 6 runs (115 to 119 atoms): 78 to 233 s each on 16 vCPUs (AMD EPYC, Intel Xeon).", "rev-vdW-DF2 single point on a slab, with a search for lower electronic states, 4 runs (115 to 119 atoms): 61 to 696 s each on 16 vCPUs (AMD EPYC, Intel Xeon).", "r²SCAN+rVV10 single point on a slab, with a search for lower electronic states, 2 runs (115 to 119 atoms): 171 to 382 s each on 16 vCPUs (AMD EPYC, Intel Xeon).", "optB88-vdW single point on a slab, with a search for lower electronic states, 2 runs (115 to 119 atoms): 152 to 266 s each on 16 vCPUs (Intel Xeon).", "RPBE single point on a slab, with a search for lower electronic states, 2 runs (115 to 119 atoms): 43 to 72 s each on 16 vCPUs (AMD EPYC, Intel Xeon).", "rev-vdW-DF2 force constants of an adsorbate by finite differences in the DFT code (119 atoms): 541 s on 16 vCPUs (AMD EPYC)."]}